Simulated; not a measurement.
{"formula": "BaRuZn3", "space_group": "Imma", "property": "relaxed structure and formation energy", "method": {"name": "r²SCAN", "program": "dft", "known_error": "On alloys and other crystals with few anions or none in our tests, it missed measured formation enthalpies by 0.05 eV per atom and volumes by 1.5% on average. Its competing phases and elements may have used any of our builds. Put on one zero, their energies agreed within 0.13 meV per atom in nine of ten, but about one magnetic run in fifty ended in another state."}, "notes": ["A learned potential took the relaxation's first steps, and DFT finished it. No distortion of lower symmetry was looked for, except any that an order of spins or orbitals brings, so the crystal may be unstable against one.", "The hull is built from a list of measured and predicted phases of these elements, in the same method. Most of those were relaxed by a learned potential and then loosely by DFT, which in a few left the potential's cell as it was.", "In our tests the cohesive energies of 22 transition metals missed by 0.4 eV per atom on average, and a compound carries its elements' errors in proportion.", "The states at the Fermi level are averaged over about 0.1 eV.", "A label such as Zn1 counts that element's sites, in the structure's order.", "The formation energy is relative to bcc Ba, hcp Ru and hcp Zn.", "Our list of phases has no other structure of this formula, so none was compared."], "values": {"formation_energy_eV_per_atom": -0.19, "energy_above_hull_meV_per_atom": 5, "cohesive_energy_eV_per_atom": 2.74, "band_gap_eV": 0.0, "states_at_fermi_level_per_eV_per_atom": 0.32, "unenhanced_sommerfeld_coefficient_mJ_per_K2_per_mol_of_atoms": 0.76, "density_g_per_cm3": 6.5, "volume_Å3_per_atom": 22.21, "magnetic_order": "none", "dimensions_of_bonding": 3, "is_polar": false, "nearest_neighbours_Å": {"Ru–Zn": 2.45, "Ba–Zn": 3.47}, "neighbours": {"Ba": "12 Zn at 3.47 to 3.56 Å, 2 Ru at 3.72 Å and 2 Ba at 4.01 Å", "Ru": "6 Zn (2 at 2.45 and 4 at 2.46 Å) and 2 Ba at 3.72 Å", "Zn1": "2 Ru at 2.45 Å (151° apart), 4 Zn at 2.79 Å and 4 Ba (1 at 3.47, 1 at 3.53 and 2 at 3.56 Å)", "Zn2": "2 Ru at 2.46 Å (159° apart), 2 Zn at 2.79 Å and 4 Ba (2 at 3.47 and 2 at 3.49 Å) [2 more Zn at 3.33 Å]"}, "lowest_mixture_of_other_formulas": [{"formula": "BaZn5", "space_group": "Cmcm", "share_of_atoms": 0.514, "formation_energy_eV_per_atom": -0.26, "structure_is_from": "the Materials Project"}, {"formula": "Ba2Zn3", "space_group": "Immm", "share_of_atoms": 0.286, "formation_energy_eV_per_atom": -0.215, "structure_is_from": "Alexandria"}, {"formula": "Ru", "share_of_atoms": 0.2}], "energy_above_that_mixture_meV_per_atom": 5}, "structure": {"cell": {"a": 6.67, "b": 9.507, "c": 7.004}, "sites": [["Ba", "4e", 0, 0.25, 0.4089], ["Ru", "4a", 0, 0, 0], ["Zn", "4e", 0, 0.25, 0.9135], ["Zn", "8g", 0.25, 0.5482, 0.25]], "relaxed_in": "r²SCAN", "before_relaxation": {"source": "a guess, made by putting other elements into another crystal's structure, and relaxing or resizing it with learned potentials", "space_group": "Imma", "cell": {"a": 6.673, "b": 9.59, "c": 7.018}, "sites": [["Ba", "4e", 0, 0.25, 0.4315], ["Ru", "4a", 0, 0, 0], ["Zn", "4e", 0, 0.25, 0.9349], ["Zn", "8g", 0.25, 0.5357, 0.25]]}}, "notes_on_the_results": {"notes": ["No lower state came from starting with parallel or opposed spins."]}, "run_times": {"relaxation_and_ground_state": ["The learned potential PET-MAD, first guess at the structure, which DFT may not use (10 atoms): 13 s on 4 vCPUs (AMD EPYC).", "r²SCAN single point, 7 runs (10 atoms): from 10 s (144 k-points, light settings) to 21 s (400 k-points) on 4 vCPUs (AMD EPYC), summing to 1.7 min.", "r²SCAN single point, 5 runs (spin-polarised, light settings): from 7 s (10 atoms, 144 k-points) to 14 s (20 atoms, 72 k-points) on 16 vCPUs (AMD EPYC), summing to 57 s.", "r²SCAN relaxation (10 atoms, 192 k-points, 6 steps): 14 s on 16 vCPUs (AMD EPYC).", "r²SCAN single point with band energies (10 atoms, 192 k-points, bands at 176 k-points): 13 s on 16 vCPUs (AMD EPYC).", "Together these used 30 vCPU-minutes."]}}